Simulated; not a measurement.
{"formula": "Cs4CePm3S8", "space_group": "R-3m", "property": "relaxed structure and formation energy", "method": {"name": "r²SCAN+rVV10", "program": "our DFT code", "known_error": "On compounds with a large volume per atom in our tests, it missed measured formation enthalpies by 0.06 eV per atom and volumes by 1.7% on average. Its competing phases and elements may have used any of our builds. Put on one zero, their energies agreed within 0.13 meV per atom in nine of ten, but about one magnetic run in fifty ended in another state."}, "notes": ["A learned potential took the relaxation's first steps, and DFT finished it. No distortion of lower symmetry was looked for, except any that an order of spins or orbitals brings, so the crystal may be unstable against one.", "The hull is built from a list of measured and predicted phases of these elements, in the same method. Most of those were relaxed by a learned potential and then loosely by DFT, which in a few left the potential's cell as it was.", "The density takes Pm's mass number as 145.", "A label such as Cs1 counts that element's sites, in the structure's order.", "The formation energy is relative to bcc Cs, fcc Ce, double hcp Pm and orthorhombic S₈.", "Our list of phases has no other structure of this formula, so none was compared.", "Pm is calculated as trivalent, with its 4f electrons held in the core, so their moment and levels are left out. Its PAW file is pslibrary's, regenerated with an added f projector that was set by agreement with VASP.", "Holding 4f in the core leaves false steps in formation energy from one lanthanide to the next. The energy above the hull mostly cancels these steps. r²SCAN leaves the 4f electron of trivalent Ce at the Fermi level, which can make an insulator a metal. A partly filled 4f shell has several states in r²SCAN, and a calculation can end in one that is up to 0.1 eV per atom above the lowest. A frozen 4f shell overstates the lanthanides' contraction. In our r²SCAN tests against measured cells, insulators' volumes were typically 2% too large with Pr or Nd and 1 to 2% too small with Dy to Tm, against 0.5% too large with Y, La or Lu.", "Promethium has no stable isotope, so this crystal is radioactive.", "Beside the open 4f shell of trivalent Ce, Eu or Yb, the gap in r²SCAN+rVV10 usually opens at the 4f levels, and was 4 to 8 times too narrow in our tests on five oxides.", "r²SCAN+rVV10 can choose the wrong magnetic order, or give one to a crystal that really has none.", "The moment on Ce is the spin alone, without the orbital moment, which opposes the spin and is usually larger."], "caution": "Some of these results are doubtful; see the notes after them.", "structure": {"cell": {"a": 8.392, "c": 24.12}, "sites": [["Cs", "3a", 0, 0, 0], ["Cs", "9e", 0.5, 0, 0], ["Ce", "3b", 0, 0, 0.5], ["Pm", "9d", 0.5, 0, 0.5], ["S", "6c", 0, 0, 0.2291], ["S", "18h", 0.1652, 0.8348, 0.1041]], "relaxed_in": "r²SCAN+rVV10", "before_relaxation": {"source": "a calculated one from the Alexandria database", "space_group": "R-3m", "cell": {"a": 8.47, "c": 24.236}, "sites": [["Cs", "3a", 0, 0, 0], ["Cs", "9e", 0.5, 0, 0], ["Ce", "3b", 0, 0, 0.5], ["Pm", "9d", 0.5, 0, 0.5], ["S", "6c", 0, 0, 0.2285], ["S", "18h", 0.166, 0.834, 0.1049]]}}, "values": {"formation_energy_eV_per_atom": -2.141, "energy_above_hull_meV_per_atom": 3, "band_gap_eV": 0.54, "density_g_per_cm3": 4.62, "volume_Å3_per_atom": 30.65, "magnetic_order_without_the_4f_moments_of_Pm": "ferromagnetic", "kind_of_order_is_decided_in_this_method": false, "net_moment_without_the_4f_moments_of_Pm_μB_per_formula_unit": 1.0, "dimensions_of_bonding": 3, "is_polar": false, "nearest_neighbours_Å": {"Pm–S": 2.85, "Ce–S": 2.87, "Cs–S": 3.48}, "neighbours": {"Cs1": "6 S at 3.48 Å", "Cs2": "6 S (2 at 3.49 and 4 at 3.50 Å)", "Ce": "6 S at 2.87 Å [CeS₆ octahedron, angles 85 to 95°]", "Pm": "6 S at 2.85 Å [PmS₆ octahedron, angles 85 to 95°]", "S1": "3 Pm at 2.85 Å and 3 Cs at 3.49 Å", "S2": "2 Pm at 2.85 Å, 1 Ce at 2.87 Å and 3 Cs (1 at 3.48 and 2 at 3.50 Å)"}, "lowest_mixture_of_other_formulas": [{"formula": "CsPmS2", "space_group": "P6_3/mmc", "share_of_atoms": 0.75, "formation_energy_eV_per_atom": -2.147, "structure_is_by_analogy": true}, {"formula": "CsCeS2", "space_group": "P6_3/mmc", "share_of_atoms": 0.25, "formation_energy_eV_per_atom": -2.132, "structure_is_by_analogy": true}], "energy_above_that_mixture_meV_per_atom": 3}, "notes_on_the_results": {"notes": ["Through its 6 S, Ce shares edges with 6 Pm. Through its 6 S, Pm shares edges with 2 Ce and 4 Pm. That count leaves out Cs.", "The magnetic order is undecided, since the lowest states are too close to rank with confidence. The spins lie 8.4 Å or more apart and hardly couple, so they would be paramagnetic at all but the lowest temperatures.", "Whether the band gap is direct is left open, since the calculated cell is nearly 4 copies of a smaller one, whose bands it folds together."]}, "run_times": {"relaxation_and_ground_state": ["The learned potential PET-OMat, first guess at the structure, which DFT may not use (16 atoms): 7 s on 4 vCPUs (Intel Xeon).", "Our DFT code, r²SCAN+rVV10 single point, 2 runs (16 atoms, 25 k-points): 9 s (light settings) and 28 s (spin-polarised) on 4 vCPUs (Intel Xeon).", "Our DFT code, r²SCAN+rVV10 single point, 3 runs (32 atoms, spin-polarised): from 14 s (16 k-points, light settings) to 1.9 min (64 k-points) on 16 vCPUs (Intel Xeon), summing to 2.8 min.", "Our DFT code, r²SCAN+rVV10 relaxation (16 atoms, 50 k-points, spin-polarised, 4 steps): 36 s on 16 vCPUs (AMD EPYC).", "Our DFT code, r²SCAN+rVV10 single point, 3 runs (spin-polarised): from 47 s (16 atoms, 128 k-points) to 63 s (32 atoms, 18 k-points, light settings) on 16 vCPUs (Intel Xeon), summing to 2.6 min.", "Our DFT code, r²SCAN+rVV10 single point, 3 runs (16 atoms, spin-polarised, light settings): from 40 s (25 k-points) to 58 s (32 k-points) on 4 vCPUs (Intel Xeon), summing to 2.4 min.", "Our DFT code, r²SCAN+rVV10 single point with band energies, 2 runs (16 atoms, 128 k-points, spin-polarised): 49 s (bands at 11 k-points) and 58 s (bands at 48 k-points) on 16 vCPUs (Intel Xeon).", "Together these used 2.3 vCPU-hours."]}}